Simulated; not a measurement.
{"formula": "YCr2Si2C", "space_group": "P4/mmm", "property": "magnetocrystalline anisotropy and orbital moments", "method": {"name": "r²SCAN with spin–orbit coupling, in the projected form, by second variation, summed by tetrahedra, without the spins' canting", "program": "dft", "known_error": "On 20 ferromagnetic metals in our tests, given their measured structures and orders, it had the measured easy direction for 16 and the anisotropy constant within a factor of two for 10, but another order can reverse its sign. r²SCAN has no unique form for spins that can tilt. On 60 random magnets with small cells, in the DFT code but with smearing, older PAW data and coarser k-meshes, the spin–orbit part in its multicollinear form, which we trust less, differed from the projected form's by a median of 21%, and had the other sign for 6."}, "notes": ["The anisotropy is for 0 K, and includes the dipolar energy. We haven't tested the orbital moments against measurements.", "The remaining notes are on the crystal's structure and ground state.", "r²SCAN puts the magnetic metals Cr, Fe and Co too low in energy beside many of their compounds, so one that has been made can seem unstable, most of all where that element is among its competing phases.", "r²SCAN can give a metal moments that are too large, or that the real one lacks, and can choose the wrong order."], "values": {"anisotropy_constant_MJ_per_m3": 0.31, "anisotropy_energy_meV_per_magnetic_atom": 0.08, "easy_axis": "c", "direction_is_clear_of_the_k_point_error": true, "orbital_moments_μB": {"spins along c": {"Cr": 0.008}, "spins along a": {"Cr": 0.001}}}, "structure": {"cell": {"a": 3.949, "c": 5.343}, "sites": [["Y", "1a", 0, 0, 0], ["Cr", "2e", 0, 0.5, 0.5], ["Si", "2h", 0.5, 0.5, 0.2229], ["C", "1b", 0, 0, 0.5]], "relaxed_in": "r²SCAN", "starting_structure": "a calculated one from the Materials Project"}, "ground_state": {"method": "r²SCAN", "program": "dft", "energy_above_hull_meV_per_atom": 21, "magnetic_order": "antiferromagnetic"}, "notes_on_the_results": {"notes": ["In the calculated order, spins are parallel out to 3.95 Å, and opposed in all of the Cr–Cr pairs at 5.34 Å and in none at 5.58 Å. The real crystal's pattern can be another.", "Spin–orbit coupling is added to the collinear state by second variation. In r²SCAN the spin moments within atomic spheres are Cr ±1.35, Si ±0.06, C ±0.22 μB.", "The easy axis is c. Spins at right angles to it, along a, cost 0.080 meV per magnetic atom more, so K = 0.307 MJ/m³, to within about 0.008 from the k-points and how they are summed.", "In meV per magnetic atom, the energy along a less that along c is made of +0.113 from spin–orbit coupling in second variation with smearing, −0.001 from removing the smearing and −0.032 from the dipolar fields between the atoms (without a sample's shape). Half the change in each element's spin–orbit energy is Y +0.006, Cr +0.106, Si −0.001, C +0.000. That splits what two elements cause together equally between them, and would add up to the first part if second order were exact.", "Orbital moments are means over a site's atoms, projected on orthogonalised (Löwdin) atomic orbitals, in second variation, and positive where parallel to the atom's spin.", "The dipolar part is summed over the spin density of the run without spin–orbit coupling. It leaves out each atom's field on itself, taking an atom to be all the points that lie nearest to it. With touching spheres as the atoms, it would be −0.025 meV per magnetic atom, in place of −0.032.", "In its projected form, r²SCAN sees the spin density only along the direction that is being tested, so a tilt of the spins away from that direction has no exchange field. Symmetry lets the spins cant when they lie along some of these directions. The projected form leaves out the energy of that canting, which can exceed the whole anisotropy, and reverse its sign.", "The finest k-mesh has 2,304 points. The directions' energies are summed on it by tetrahedra, which have no smearing but converge more slowly with the k-mesh. The density, the spin and orbital moments and the elements' shares have a Gaussian smearing of 0.1 eV. The PAW data and the cutoff, of 528 eV, are the defaults of the DFT code."]}, "run_times": {"this_property": ["r²SCAN single point (12 atoms, 288 k-points, spin-polarised): 18 s on 4 vCPUs (Intel Xeon).", "NumPy and SciPy, dipolar sum over the spin density: 6 s on 4 vCPUs (Intel Xeon).", "r²SCAN single point with force-theorem magnetic anisotropy, continued from the converged state (12 atoms, 288 k-points, 2,304-point k-mesh for the non-self-consistent bands, spin-polarised): 2.8 min on 4 vCPUs (Intel Xeon).", "Together these used 13 vCPU-minutes."]}}